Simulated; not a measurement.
{"series": "Interstitial He at the Frank partial of interstitial type in diamond-cubic elements", "what_changes": "the host", "about": "These values are gathered from the members' own records, and the series may have further members that aren't given here. A pair of members is compared in the methods that have both. The methods disagree on it if two put it in opposite orders, each by more than any stated margin, and it's otherwise too close to tell if one is within that margin. Signs are counted likewise. A percentage is null where the mean size is within the margin. Agreement between methods doesn't show that they're right.", "quantities": [{"quantity": "the binding energy at the best place found, with the Fermi level at mid-gap unless a note says otherwise, in eV (positive for attraction)", "methods_and_checks": ["Plane-wave PAW DFT, on periodic arrays of dislocations 1 to 4 nm apart. r²SCAN relaxed the structures, and the other methods are single points. This kind of calculation missed its small check against measurements. In Si, r²SCAN binds neutral O 44% and neutral B 90% more strongly than measured, and neutral Au 53% more weakly, though measurements average over sites. A weaker check of sites, mostly against images of nitride alloys, passed with 9 of 10: in eight cases in GaN, AlN and diamond (four from one experiment) r²SCAN puts the solute on the observed side of the core, as its size alone would, and in GaN it picks the dislocation that gathers more Al, but not the one that gathers more Mg. Binding energies in other hosts, and the charge levels, are unchecked."], "members": [{"member": "diamond", "r²SCAN": 3.21, "HSE06": 3.15, "dielectric-dependent r²SCAN hybrid": 3.26}, {"member": "Si", "r²SCAN": 0.39, "HSE06": 0.37, "dielectric-dependent r²SCAN hybrid": 0.39}], "agreement": {"margin": 0.03, "all methods": {"on_each_member's_sign": {"agree": 2, "disagree": 0}, "on_each_pair's_order": {"agree": 1, "disagree": 0}}, "HSE06 against r²SCAN": {"on_each_member's_sign": {"agree": 2, "disagree": 0}, "on_each_pair's_order": {"agree": 1, "disagree": 0}, "mean_difference": -0.04, "mean_absolute_difference_as_percent_of_the_mean_size": 2.2, "mean_absolute_difference_in_changes_between_members_as_percent_of_their_mean_size": 1.4}, "dielectric-dependent r²SCAN hybrid against r²SCAN": {"on_each_member's_sign": {"agree": 2, "disagree": 0}, "on_each_pair's_order": {"agree": 1, "disagree": 0}, "mean_difference": 0.025, "mean_absolute_difference_as_percent_of_the_mean_size": 1.4, "mean_absolute_difference_in_changes_between_members_as_percent_of_their_mean_size": 1.8}}}]}